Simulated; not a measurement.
{"formula": "LuBiO3", "space_group": "R-3", "property": "band gap under pressure", "method": {"name": "r²SCAN, from cells of slightly less and more volume with the shape and atoms relaxed, at 0 K", "program": "dft", "known_error": "In our tests of r²SCAN on nine mostly stiff crystals without moments, the gap's dE/d ln V was on average 1.0 eV from the measured one and its dE/dP 7 meV per GPa, though a soft crystal's error per GPa can be many times that."}, "notes": ["The slopes leave out spin–orbit coupling, which can change them.", "The remaining notes are on the crystal's structure and ground state.", "With spin–orbit coupling a gap in r²SCAN is usually too narrow, so it needn't be nearer the real one than the gap without."], "caution": "Some of these results are doubtful; see the notes after them.", "structure": {"cell": {"a": 5.924, "c": 14.685}, "sites": [["Lu", "6c", 0, 0, 0.1412], ["Bi", "6c", 0, 0, 0.359], ["O", "18f", 0.0459, 0.2942, 0.7478]], "relaxed_in": "r²SCAN", "starting_structure": "a calculated one from the Materials Project"}, "values": {"gap_slope_with_pressure_meV_per_GPa": null, "gap_slope_with_log_volume_eV": null, "least_direct_gap_slope_with_log_volume_eV": null, "hydrostatic_bulk_modulus_GPa": 85.9}, "ground_state": {"method": "r²SCAN", "program": "dft", "energy_above_hull_meV_per_atom": 69, "band_gap_eV": 2.99, "band_gap_with_spin_orbit_eV": 2.73, "magnetic_order": "none"}, "notes_on_the_results": {"notes": ["With 2% less and more volume (steps of 0.02 in ln V), and the shape and atoms relaxed, the pressure changes by +1.82 and −1.62 GPa, which is a bulk modulus of 85.9 GPa. Each 1% of volume changes a by 0.17% and c by 0.66%.", "The r²SCAN gap changes by −43 meV when squeezed and by +68 meV when stretched. Those make no single slope. The squeezed side alone gives a dE/d ln V of 2.17 eV and the stretched side 3.42, and neither counts as a result.", "The least direct gap changes by −39 meV when squeezed and by +63 meV when stretched. Those make no single slope. The squeezed side alone gives a dE/d ln V of 1.96 eV and the stretched side 3.13, and neither counts as a result.", "The remaining notes are on the crystal's structure and ground state.", "Another structure of this formula, one built by analogy in space group C2/c, lies 38 meV per atom below the crystal.", "Without spin–orbit coupling, a wide gap in r²SCAN of an oxide of Bi is typically within about 10% of the measured edge of absorption."]}, "run_times": {"this_property": ["r²SCAN relaxation in a fixed cell, 5 runs (10 atoms, 320 k-points): from 8 s (3 steps) to 18 s (6 steps) on 16 vCPUs (AMD EPYC), summing to 66 s.", "r²SCAN single point with band energies, 3 runs (10 atoms, 4×4×4 k-mesh, bands at 45 k-points): 9 to 35 s each on 4 vCPUs, summing to 78 s.", "Together these used 23 vCPU-minutes."]}}